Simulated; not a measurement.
{"formula": "PbV2(P2O7)2", "space_group": "P-1", "property": "electric field gradients and quadrupole couplings", "method": {"name": "r²SCAN+U (U = 1 eV on V)", "program": "dft", "known_error": "In our tests on 74 crystals, none a known magnet or with a U, 83 quadrupole couplings lay typically 10% from the measured ones, but small ones can be far off, and in four salts with nearly degenerate d orbitals Fe's Mössbauer splittings were mostly 1.6 to 3 times too large."}, "notes": ["The gradients are for atoms at rest. Vzz is the tensor's principal value of largest size. A coupling is the size of eQVzz/h, for the isotope's tabulated quadrupole moment Q (Stone, IAEA, INDC(NDS)-0833, 2021). A site's number counts its element's sites in the structure's order.", "Spin–orbit coupling is left out, which can move the gradients at and beside Pb. In our tests it moved some heavy elements' by next to nothing, and Bi's in Bi₂Se₃ by over half.", "We haven't compared a gradient at Pb with measurement, so the known error doesn't cover it.", "The gradients are those of the magnetic state, whose order, uneven filling of the orbitals or slight distortion can give a site a gradient or an asymmetry that the structure's symmetry forbids. Where it makes a site's atoms differ, the largest is given. An NQR line leaves out the hyperfine field of that order, which would split it.", "The remaining notes are on the crystal's structure and ground state.", "In our tests on oxides, the gap in r²SCAN with a U missed measured ones by 0.5 eV on average, and was about as often too wide as too narrow.", "r²SCAN+U can choose the wrong magnetic order, or give one to a crystal that really has none."], "caution": "The crystal's structure or ground state is in some doubt; see the notes after the results.", "values": {"sites": {"Pb": {"Vzz_1e21_V_per_m2": 24.4, "asymmetry": 0.35}, "V1": {"Vzz_1e21_V_per_m2": -6.8, "asymmetry": 0.35, "Vzz_axis": "at 89° to its shortest bond (to O)", "isotope": "51V", "quadrupole_coupling_size_MHz": 8.55, "highest_NQR_line_MHz": 1.81}, "V2": {"Vzz_1e21_V_per_m2": -5.8, "asymmetry": 0.68, "Vzz_axis": "at 77° to its shortest bond (to O)", "isotope": "51V", "quadrupole_coupling_size_MHz": 7.29, "highest_NQR_line_MHz": 1.49}, "P1": {"Vzz_1e21_V_per_m2": 4.35, "asymmetry": 0.68}, "P2": {"Vzz_1e21_V_per_m2": 5.39, "asymmetry": 0.28}, "O1": {"Vzz_1e21_V_per_m2": 9.88, "asymmetry": 0.25, "isotope": "17O", "quadrupole_coupling_size_MHz": 6.12, "highest_NQR_line_MHz": 1.81}, "O2": {"Vzz_1e21_V_per_m2": 8.51, "asymmetry": 0.55, "isotope": "17O", "quadrupole_coupling_size_MHz": 5.27, "highest_NQR_line_MHz": 1.5}, "O3": {"Vzz_1e21_V_per_m2": 8.76, "asymmetry": 0.53, "isotope": "17O", "quadrupole_coupling_size_MHz": 5.42, "highest_NQR_line_MHz": 1.55}, "O4": {"Vzz_1e21_V_per_m2": 13.6, "asymmetry": 0.45, "isotope": "17O", "quadrupole_coupling_size_MHz": 8.44, "highest_NQR_line_MHz": 2.44}, "O5": {"Vzz_1e21_V_per_m2": 9.23, "asymmetry": 0.07, "isotope": "17O", "quadrupole_coupling_size_MHz": 5.72, "highest_NQR_line_MHz": 1.71}, "O6": {"Vzz_1e21_V_per_m2": 9.84, "asymmetry": 0.2, "isotope": "17O", "quadrupole_coupling_size_MHz": 6.09, "highest_NQR_line_MHz": 1.81}, "O7": {"Vzz_1e21_V_per_m2": 8.72, "asymmetry": 0.56, "isotope": "17O", "quadrupole_coupling_size_MHz": 5.4, "highest_NQR_line_MHz": 1.53}}}, "structure": {"cell": {"a": 4.821, "b": 7.137, "c": 7.925, "alpha": 89.37, "beta": 87.33, "gamma": 73.77}, "sites": [["Pb", "1a", 0, 0, 0], ["V", "1b", 0, 0, 0.5], ["V", "1e", 0.5, 0.5, 0], ["P", "2i", 0.0248, 0.3864, 0.2498], ["P", "2i", 0.3831, 0.2259, 0.7048], ["O", "2i", 0.0835, 0.2063, 0.3565], ["O", "2i", 0.1262, 0.6474, 0.9104], ["O", "2i", 0.1804, 0.0945, 0.7082], ["O", "2i", 0.2, 0.4411, 0.6496], ["O", "2i", 0.2948, 0.4473, 0.2063], ["O", "2i", 0.3781, 0.8285, 0.4288], ["O", "2i", 0.4811, 0.2395, 0.8856]], "relaxed_in": "r²SCAN+U (U = 1 eV on V)", "starting_structure": "a measured one from the Crystallography Open Database"}, "ground_state": {"method": "r²SCAN+U", "program": "dft", "energy_above_hull_meV_per_atom": 0, "magnetic_order": "ferromagnetic", "kind_of_order_is_decided_in_this_method": false}, "notes_on_the_results": {"notes": ["By Löwdin's projections, V1's d orbitals hold 3.13 electrons, and dxy + dx²−y² − (dxz + dyz)/2 − dz² is −0.66, with z along the axis of Vzz; V2's d orbitals hold 3.18 electrons, and dxy + dx²−y² − (dxz + dyz)/2 − dz² is −0.61, with z along the axis of Vzz. These counts move charge from anions to cations, so they compare only between sites with like neighbours, and to about 0.03 electron. A positive imbalance makes Vzz more positive, but uneven p orbitals, which aren't counted, often outweigh it.", "The remaining notes are on the crystal's structure and ground state.", "The magnetic order is undecided, since the lowest states are too close to rank with confidence.", "The gap depends on the order: in r²SCAN+U and on the same k-points, another state, with opposed spins and no net moment, has a gap that is 0.12 eV wider.", "The electrons with a U may settle in several states, and this is the lowest that a search found in this cell."]}, "run_times": {"this_property": ["r²SCAN+U single point with electric field gradients (21 atoms, 192 k-points, spin-polarised): 57 s on 16 vCPUs (AMD EPYC).", "r²SCAN+U single point (21 atoms, 192 k-points, spin-polarised): 63 s on 16 vCPUs (AMD EPYC).", "Together these used 32 vCPU-minutes."]}}